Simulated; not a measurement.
{"formula": "VCrAlC", "space_group": "P-3m1", "property": "electron–phonon coupling and superconductivity", "method": {"name": "An attempt at harmonic phonons and their coupling to the electrons by linear response in r²SCAN, without spin–orbit coupling, and then at the isotropic Eliashberg equations, with an assumed μ* of 0.13, the conventional value (arXiv:cond-mat/9604124), which we take at the phonons' root mean square energy", "program": "dft", "known_error": "In our tests on 39 superconductors it gave 0.3 to 5.5 times the measured transition temperature, and typically 1.3 times, on 20 its λ was typically 1.5 times the value inferred from experiment, and a few metals that hardly superconduct, or don't, got transitions of up to 12 K."}, "notes": ["With an eighth of the points on the mesh for the Fermi surface, λ comes out within 1%. The full mesh's density of states is within 3% of the converged one. The phonons' own mesh wasn't refined. At q = (0, 0, 0.5) and q = (0.5, 0, 0.5) in the reciprocal axes of the cell that is given, where a distortion would double the primitive cell, the phonons are merely interpolated, so an instability there could be missed.", "The remaining notes are on the crystal's structure and ground state.", "r²SCAN puts the magnetic metals Cr, Fe and Co too low in energy beside many of their compounds, so one that has been made can seem unstable, most of all where that element is among its competing phases.", "r²SCAN can give a metal moments that are too large, or that the real one lacks, and can choose the wrong order."], "caution": "Some of these results are doubtful; see the notes after them.", "values": {"electron_phonon_coupling_lambda": null, "superconducting_temperature_K": null}, "structure": {"cell": {"a": 2.867, "c": 13.026}, "sites": [["V", "2d", "1/3", "2/3", 0.0871], ["Cr", "2d", "1/3", "2/3", 0.4162], ["Al", "2d", "1/3", "2/3", 0.7464], ["C", "1a", 0, 0, 0], ["C", "1b", 0, 0, 0.5]], "relaxed_in": "r²SCAN", "starting_structure": "a calculated one from the Materials Project"}, "ground_state": {"method": "r²SCAN", "program": "dft", "energy_above_hull_meV_per_atom": 75, "magnetic_order": "antiferromagnetic"}, "notes_on_the_results": {"notes": ["No value is given. The ground state has moments, which a run in PBEsol didn't keep, and this calculation is of the crystal without them.", "The run's numbers follow all the same. They may be far off.", "The DFT code relaxed the crystal again in r²SCAN, where its volume is 2.1% smaller. Linear response gave its harmonic phonons and their coupling to the electrons, on a mesh that stands for a supercell 11 Å wide. The electrons' smearing of 0.4 eV, with which the phonons were calculated, can hide a weak charge-density wave. For the sums over the Fermi surface, the phonons and their coupling were interpolated onto a much denser mesh.", "Coupling: λ = 0.26, with 0.58 states per eV per atom at r²SCAN's Fermi level. The phonons that couple have a logarithmic mean of 34.8 meV and a root mean square of 44.1 meV, so λ⟨ω²⟩ = 501 meV². That product goes inversely as the mass of the atoms that move, so it weighs light atoms most, and compares the strength of scattering only between crystals of like masses. The highest phonon is 92.1 meV.", "Phonons under 33.0 meV give half of λ. By wavevector, the 41% of the zone that couples most strongly gives half. The three lowest of the 24 branches give 19%. By the atoms that move, V gives 0.08, Cr gives 0.07, Al gives 0.07 and C gives 0.04.", "Transition: the isotropic Eliashberg equations give none down to 0.1 K with an assumed repulsion of μ* = 0.13, or even 0.10. The anisotropic equations, which let the gap vary over the Fermi surface as it can in a clean crystal, and follow the density of states away from the Fermi level, give 0.22 K.", "The coupling makes the electrons 1 + λ = 1.26 times as heavy, and with that their heat capacity over the temperature is γ = 6.85 mJ/(mol K²) per formula unit. The bands alone give a plasma energy of E = 3.6 eV and a Fermi speed of v = 0.31 × 10⁶ m/s, in the mean over directions. With no isotropic transition, no gap, penetration depth or coherence length is given.", "The remaining notes are on the crystal's structure and ground state.", "In its magnetic order, a distortion strains the crystal by up to 0.4% and shifts atoms by up to 0.03 Å, which is averaged out in the structure that is given."]}, "run_times": {"this_property": ["r²SCAN single point, 2 runs (8 atoms): 6 s (128 k-points) and 14 s (972 k-points) on 4 vCPUs (Intel Xeon).", "r²SCAN relaxation (8 atoms, 441 k-points, 6 steps): 16 s on 4 vCPUs (Intel Xeon).", "r²SCAN DFPT electron–phonon coupling with its ground state, Boltzmann resistivity and Eliashberg equations (8 atoms, 432 k-points, 16-point q-mesh, 8,192-point fine k- and q-mesh): 14 min on 60 vCPUs (Intel Xeon).", "Together these used 14 vCPU-hours."]}}